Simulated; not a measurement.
{"formula": "InSbSe2", "space_group": "R-3m", "property": "Bader charges", "method": {"name": "r²SCAN+rVV10, with Bader's analysis of the density", "program": "our DFT code", "known_error": "In our tests on over 100 crystals, our DFT code's and VASP's mean charges of an element differed by 0.01 e in the median, and by about 0.3 e at most, in perchlorates, where our DFT code's match a calculation with all the electrons."}, "notes": ["A Bader charge is not an oxidation state: in a salt it's usually smaller, and in an alloy it also counts how the atoms share the space.", "Our own script averages the atoms' charges, and gives any maximum of the density on a bond between two like atoms of a non-metal or metalloid to those atoms.", "Electrons between the atoms, as in an electride, count as an atom's unless the density has a maximum there.", "The values leave out spin–orbit coupling."], "values": {"mean_charges_e": {"In": 0.69, "Sb": 0.89, "Se": -0.79}, "mean_basin_volumes_Å3": {"In": 24.6, "Sb": 23.6, "Se": 29.2}}, "structure": {"cell": {"a": 4.182, "c": 21.112}, "sites": [["In", "3a", 0, 0, 0], ["Sb", "3b", 0, 0, 0.5], ["Se", "6c", 0, 0, 0.2445]], "relaxed_in": "r²SCAN+rVV10", "starting_structure": "a calculated one from the Alexandria database"}, "ground_state": {"method": "r²SCAN+rVV10", "program": "our DFT code", "energy_above_hull_meV_per_atom": 162, "magnetic_order": "none"}, "run_times": {"this_property": ["Our DFT code, r²SCAN+rVV10 single point with Bader charges (4 atoms, 2,048 k-points): 26 s on 4 vCPUs (AMD EPYC)."]}}